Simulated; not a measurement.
{"formula": "YScZn", "space_group": "I4mm", "property": "optical response and colour of a metal", "method": {"name": "r²SCAN", "program": "dft", "known_error": "In our tests on 21 metals, its reflectance near 633 nm missed the measured one by 4 percentage points in the median, but by 19 to 28 in copper, TiN and AuAl₂, and in an earlier test by 38 in VN."}, "notes": ["The spectrum is that of independent particles, without local fields or spin–orbit coupling. The free electrons' damping isn't calculated, but taken as 0.1 eV. The transitions between bands are smeared by 0.1 eV, and their lifetimes, which would smooth peaks and dips, are left out.", "A reflectance is a flat surface's at normal incidence, and the colour is that of its mirror reflection in daylight. They and ε are means over polarisations. The film is free-standing and has that mean ε, and the sunlight is AM1.5G. The sphere is far smaller than the wavelength, and a value for a range is a mean over photon energy.", "These are the figures of the magnetic order that is given, and can change much with that order. The plasma energy and colour can be far off if the moments are false. Its magnetic order, with its orbitals, has less symmetry than the structure, and so adds to any difference between polarisations. Domains, or warmth, would average that part out.", "The lowest plasmon is taken as the first energy at which ε₁ rises through zero with an ε₂ under 2, or under 5 if that zero is sharp. The strongest peak of energy loss can lie far higher. Over 8 eV ε₁ often grazes zero, so the plasmon can be many eV wide, and another zero could have counted. Its energy hasn't been tested against measurement."], "caution": "The crystal's structure or ground state is in some doubt; see the notes after the results.", "structure": {"cell": {"a": 3.447, "c": 11.848}, "sites": [["Y", "2a", 0, 0, 0], ["Sc", "2a", 0, 0, 0.2897], ["Zn", "2a", 0, 0, 0.6623]], "relaxed_in": "r²SCAN", "starting_structure": "a calculated one from the Alexandria database"}, "values": {"unscreened_plasma_energy_of_free_electrons_eV": 2.41, "polarisation_of_plasmon_and_onset": "across c", "lowest_plasmon_eV": 12.92, "interband_onset_eV": null, "reflectance_percent": {"450 nm": 49, "550 nm": 51, "633 nm": 50, "650 nm": 50}, "permittivity_at_633_nm": {"ε1": -0.01, "ε2": 16}, "interband_ε2": {"0.5 eV": 46, "0.75 eV": 41, "1 eV": 39, "1.25 eV": 29, "1.5 eV": 19, "2 eV": 16, "3 eV": 10, "5 eV": 5.1}, "plasmonic_quality_−ε1/ε2_at_633_nm": 0.0, "colour_CIELAB": {"L*": 77, "a*": -2, "b*": 1, "C*": 2}, "sunlight_absorbed_by_an_opaque_piece_percent": 45, "daylight_through_a_10_nm_film_percent": 28, "width_of_hyperbolic_range_eV": null, "absorption_of_a_small_sphere_in_water_um2_per_um3": {"400 to 700 nm": 20, "700 to 1350 nm": 6.4}, "mean_interband_ε2_from_800_to_2500_nm": 35}, "ground_state": {"method": "r²SCAN", "program": "dft", "energy_above_hull_meV_per_atom": 57, "magnetic_order": "antiferromagnetic"}, "notes_on_the_results": {"notes": ["The free electrons' plasma energy is 2.41 eV (2.6 across c and 2.0 along c). The plasmon is given for light polarised across c, where the crystal conducts best. That polarisation's ε₁ first rises through zero at 0.49 eV, but with an ε₂ of 56 that is too damped to count as a plasmon. The lowest zero that is sharp, or has little loss, is the plasmon at 12.92 eV.", "Up to 8 eV, the mean ε₂ of the transitions between bands has a local peak of 6.8 at 6.0 eV. For light polarised across c, the ε₂ of the transitions between bands is already over 1 at 0.3 eV, the lowest energy that is looked at, so no onset is given. A clear window, in which it stays under 1 just above the plasmon, is looked for only where the plasmon lies under 5 eV.", "At 633 nm, by axis, ε is 1.2 + 16i across c and −2.4 + 17i along c. Depending on the polarisation, the reflectance runs from 47 to 54%, a contrast of 7 points.", "The absorption of a small sphere of it in water has no strong, clear peak between 0.5 and 5 eV, but rises to 85 μm² per μm³ by 5 eV. The sphere's plasmon needs ε₁ near −3.5 and a small ε₂.", "From 5.13 eV to 6.04 eV, ε₁ is negative for one polarisation and positive for another, and that is the widest of several such stretches. But to count as hyperbolic it has to be larger in size than ε₂ in both, and no such range is 0.05 eV wide. Within that stretch it comes nearest at 5.85 eV, where ε is −1.7 + 6.3i across c and 2.1 + 7.2i along c.", "The order of its spins splits polarisations that the structure makes alike, so its contrast between polarisations and any hyperbolic range may owe something to that order, and aren't given as values.", "The remaining notes are on the crystal's structure and ground state.", "Another structure of this formula, one from OQMD in space group Pnma, lies 53 meV per atom below the crystal.", "DFT often gives a metal weak moments that the real one lacks, so this one's may not be real."]}, "run_times": {"this_property": ["r²SCAN single point with independent-particle optics (6 atoms, 1,600 k-points, 800-point k-mesh for the optics, 95 bands, k·p interpolation between the k-points, spin-polarised): 2.8 min on 16 vCPUs (Intel Xeon)."]}}